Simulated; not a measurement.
{"formula": "AlAsO4", "space_group": "I-4", "property": "Seebeck coefficient against doping and temperature", "of": {"carriers": "holes"}, "method": {"name": "Boltzmann equation at a constant relaxation time, on HSE06's bands with spin–orbit coupling, as our own script fitted them to its levels and r²SCAN's", "program": "The DFT code and BoltzTraP2 26.3.1", "known_error": "In our only tests with gaps over 1 eV in r²SCAN, on three oxides and TiCoSb, whose gaps reach 2.2 eV, it fell short of all 14 measured coefficients, typically by a third."}, "notes": ["BoltzTraP2 interpolated the bands from 121 k-points that symmetry leaves distinct, and misses further points near the edges by about 1 meV.", "Each mass is that of one parabolic band with as many holes and the same conductivity or Seebeck coefficient.", "The values without an axis are for grains of all orientations side by side.", "While one sign of carrier conducts, the coefficient depends on how the relaxation time changes with energy, and not on its length. The second set of values has scattering in proportion to the density of states, which in doped crystals missed measurements by more, nearly always falling short, and sometimes had the wrong sign.", "Doping only moves the Fermi level in the static crystal's bands, which is crude at 10²¹ per cm³. Phonon drag and polarons are left out, and whether the crystal can be so doped or so heated isn't calculated.", "The remaining notes are on the crystal's structure and ground state.", "A real form can lie above another if it is made at high pressure or temperature. DFT can also misrank two forms, as r²SCAN puts rutile above anatase, and hcp Co above bcc.", "The gap in r²SCAN is typically 20 to 30% too narrow, by our tests."], "caution": "Some of these results are doubtful; see the notes after them.", "values": {"net_doping_per_cm3": [1e+18, 1e+19, 1e+20, 1e+21], "seebeck_coefficient_microvolt_per_K": {"300 K": [892, 693, 495, 297], "600 K": [929, 731, 532, 333], "900 K": [941, 743, 544, 345]}, "seebeck_coefficient_with_scattering_by_density_of_states_microvolt_per_K": {"300 K": [864, 666, 468, 276], "600 K": [966, 768, 570, 373], "900 K": [994, 796, 597, 399]}, "seebeck_coefficient_by_axis_microvolt_per_K": {"a": {"300 K": [904, 706, 508, 309], "600 K": [934, 735, 537, 338], "900 K": [943, 745, 546, 347]}, "c": {"300 K": [860, 661, 463, 266], "600 K": [915, 716, 518, 319], "900 K": [934, 736, 538, 339]}}, "conductivity_over_relaxation_time_1e18_per_ohm_m_s": {"300 K": [0.0018, 0.018, 0.18, 1.8], "600 K": [0.0013, 0.013, 0.13, 1.3], "900 K": [0.001, 0.01, 0.1, 1.0]}, "conductivity_over_relaxation_time_by_axis_1e18_per_ohm_m_s": {"a": {"300 K": [0.0019, 0.019, 0.19, 1.9], "600 K": [0.0015, 0.015, 0.15, 1.5], "900 K": [0.0012, 0.012, 0.12, 1.2]}, "c": {"300 K": [0.0015, 0.015, 0.15, 1.4], "600 K": [0.00091, 0.0091, 0.091, 0.89], "900 K": [0.0007, 0.007, 0.07, 0.69]}}, "fermi_level_below_the_valence_band_top_eV": {"300 K": [-0.21, -0.15, -0.09, -0.03], "600 K": [-0.47, -0.35, -0.23, -0.11], "900 K": [-0.74, -0.56, -0.38, -0.2]}, "conductivity_mass_in_electron_masses": {"300 K": [16, 16, 16, 16], "600 K": [22, 22, 22, 22], "900 K": [27, 27, 27, 27]}, "seebeck_mass_in_electron_masses": {"300 K": [22, 22, 22, 21], "600 K": [15, 15, 15, 14], "900 K": [11, 11, 11, 10]}, "highest_power_factor_over_relaxation_time_1e10_W_per_m_K2_s": {"300 K": 16, "600 K": 14, "900 K": 12}, "doping_at_that_power_factor_per_cm3": {"300 K": 1e+21, "600 K": 1e+21, "900 K": 1e+21}, "seebeck_coefficient_at_that_power_factor_microvolt_per_K": {"300 K": 297, "600 K": 333, "900 K": 345}, "gap_of_these_bands_eV": 6.61}, "structure": {"cell": {"a": 5.088, "c": 7.556}, "sites": [["Al", "2a", 0, 0, 0], ["As", "2c", 0, 0.5, 0.25], ["O", "8g", 0.1268, 0.2587, 0.126]], "relaxed_in": "r²SCAN", "starting_structure": "a calculated one from the Materials Project"}, "ground_state": {"method": "r²SCAN", "program": "dft", "energy_above_hull_meV_per_atom": 13, "magnetic_order": "none"}, "notes_on_the_results": {"notes": ["The holes are so heavy that they may hop rather than move in bands, which the calculation assumes.", "The bands are r²SCAN's, corrected by a fit to HSE06's own levels at 62 k-points. Near the edges the fit misses a point that is left out of it by about 2 meV, on average.", "The bands have a gap of 6.61 eV, against a gap of 5.36 eV in r²SCAN with spin–orbit coupling.", "Within 0.3 eV of their top, the valence bands have maxima at Γ (one valley, shared by 2 bands), at the zone-boundary point k = (0, 0, 1) (one valley, 0.03 eV lower) and at the zone-boundary point k = (0.5, 0.5, 0) (2 valleys, in one spin–orbit branch, 0.11 eV lower). Here k is in the reciprocal axes of the conventional cell. Valleys with a barrier of under 15 meV between them count as one. Where the coupling parts the spins, a valley that is named for a point may lie beside it.", "The highest power factor is sought among the dopings of 10¹⁷ to 10²¹ per cm³ that give the coefficient the carriers' own sign, and leave the Fermi level within 0.5 eV of the gap. At 300, 600 and 900 K it is still rising at one of those limits.", "The remaining notes are on the crystal's structure and ground state.", "The crystal lies 13 meV per atom above another structure of this formula, a measured one (COD 9008401) in space group P3_221."]}, "run_times": {"this_property": ["r²SCAN+SOC single point with band energies, 2 runs (6 atoms, 5×5×5 k-mesh): 7 s (bands at 67 k-points) and 7 s (bands at 48 k-points) on 16 vCPUs (AMD EPYC).", "r²SCAN+SOC single point with band energies, 3 runs (6 atoms, 5×5×5 k-mesh): from 10 s (bands at 14 k-points) to 13 s (bands at 21 k-points) on 4 vCPUs (AMD EPYC), summing to 35 s.", "Gaussian-process model of a hybrid's correction to the bands, 3 runs: 1 to 3 s each on 4 vCPUs (AMD EPYC), summing to 5 s.", "HSE06+SOC single point with band energies, 2 runs (6 atoms, 4×4×4 k-mesh, light settings): 35 s (bands at 20 k-points) and 36 s (bands at 28 k-points) on 16 vCPUs (AMD EPYC).", "BoltzTraP2, band interpolation and Boltzmann transport (6 atoms, 14 bands, 121 irreducible k-points): 12 s on 4 vCPUs (AMD EPYC).", "BoltzTraP2, band interpolation and search for valleys (6 atoms, 14 bands, 121 irreducible k-points): 4 s on 4 vCPUs (AMD EPYC).", "Together these used 26 vCPU-minutes."]}}